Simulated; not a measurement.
{"formula": "BaPt2Sn2", "space_group": "P4/nmm", "property": "optical response and colour of a metal", "method": {"name": "r²SCAN", "program": "dft", "known_error": "In our tests on 21 metals, its reflectance near 633 nm missed the measured one by 4 percentage points in the median, but by 19 to 28 in copper, TiN and AuAl₂, and in an earlier test by 38 in VN."}, "notes": ["The spectrum is that of independent particles, without local fields or spin–orbit coupling. The free electrons' damping isn't calculated, but taken as 0.1 eV. The transitions between bands are smeared by 0.1 eV, and their lifetimes, which would smooth peaks and dips, are left out.", "A reflectance is a flat surface's at normal incidence, and the colour is that of its mirror reflection in daylight. They and ε are means over polarisations. The film is free-standing and has that mean ε, and the sunlight is AM1.5G. The sphere is far smaller than the wavelength, and a value for a range is a mean over photon energy.", "The lowest plasmon is taken as the first energy at which ε₁ rises through zero with an ε₂ under 2, or under 5 if that zero is sharp. The strongest peak of energy loss can lie far higher. Over 8 eV ε₁ often grazes zero, so the plasmon can be many eV wide, and another zero could have counted. Its energy hasn't been tested against measurement."], "caution": "The crystal's structure or ground state is in some doubt; see the notes after the results.", "values": {"unscreened_plasma_energy_of_free_electrons_eV": 4.31, "least_unscreened_plasma_energy_over_polarisations_eV": 2.84, "polarisation_of_plasmon_and_onset": "across c", "lowest_plasmon_eV": 11.83, "interband_onset_eV": null, "reflectance_percent": {"450 nm": 44, "550 nm": 61, "633 nm": 67, "650 nm": 67}, "permittivity_at_633_nm": {"ε1": -11, "ε2": 14}, "interband_ε2": {"0.5 eV": 47, "0.75 eV": 49, "1 eV": 39, "1.25 eV": 24, "1.5 eV": 22, "2 eV": 13, "3 eV": 5.9, "5 eV": 7.5}, "plasmonic_quality_−ε1/ε2_at_633_nm": 0.75, "colour_CIELAB": {"L*": 82, "a*": -1, "b*": 16, "C*": 16}, "sunlight_absorbed_by_an_opaque_piece_percent": 38, "daylight_through_a_10_nm_film_percent": 37, "width_of_hyperbolic_range_eV": 0.0, "absorption_of_a_small_sphere_in_water_um2_per_um3": {"400 to 700 nm": 30, "700 to 1350 nm": 5.3}, "mean_interband_ε2_from_800_to_2500_nm": 36}, "structure": {"origin_choice": 2, "cell": {"a": 4.769, "c": 10.679}, "sites": [["Ba", "2c", 0.25, 0.25, 0.2464], ["Pt", "2a", 0.75, 0.25, 0], ["Pt", "2c", 0.25, 0.25, 0.6245], ["Sn", "2b", 0.75, 0.25, 0.5], ["Sn", "2c", 0.25, 0.25, 0.8801]], "relaxed_in": "r²SCAN", "starting_structure": "a calculated one from the Open Quantum Materials Database"}, "ground_state": {"method": "r²SCAN", "program": "dft", "energy_above_hull_meV_per_atom": 11, "magnetic_order": "none"}, "notes_on_the_results": {"notes": ["The free electrons' plasma energy is 4.31 eV (4.9 across c and 2.8 along c). The plasmon is given for light polarised across c, where the crystal conducts best. That polarisation's ε₁ first rises through zero at 3.60 eV, but with an ε₂ of 6.1 that is too damped to count as a plasmon. The lowest zero that is sharp, or has little loss, is the plasmon at 11.83 eV. By axis, the lowest plasmons are: none under 8 eV (a zero at 3.60 eV is too damped) across c and 2.81 eV (a zero at 0.47 eV is too damped) along c.", "Up to 8 eV, the mean ε₂ of the transitions between bands has a local peak of 7.9 at 5.2 eV. For light polarised across c, the ε₂ of the transitions between bands is already over 1 at 0.3 eV, the lowest energy that is looked at, so no onset is given. A clear window, in which it stays under 1 just above the plasmon, is looked for only where the plasmon lies under 5 eV.", "At 633 nm, depending on the polarisation, it reflects 65% across c and 71% along c, a contrast of 6 points.", "The absorption of a small sphere of it in water has no strong, clear peak between 0.5 and 5 eV. The sphere's plasmon needs ε₁ near −3.5 and a small ε₂.", "From 2.81 eV to 3.59 eV, ε₁ is negative for one polarisation and positive for another, and that is the widest of several such stretches. But to count as hyperbolic it has to be larger in size than ε₂ in both, and no such range is 0.05 eV wide. Within that stretch it comes nearest at 2.91 eV, where ε is −2.2 + 6.8i across c and 1.3 + 3.8i along c.", "The remaining notes are on the crystal's structure and ground state.", "The crystal lies 11 meV per atom above another structure of this formula, one from OQMD in space group P2_1/m."]}, "run_times": {"this_property": ["r²SCAN single point with independent-particle optics (10 atoms, 256 k-points, 128-point k-mesh for the optics, 176 bands, k·p interpolation between the k-points): 2.1 min on 4 vCPUs (AMD EPYC)."]}}